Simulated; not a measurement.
{"formula": "Na2MgZrSe4", "space_group": "P2/m", "property": "effective masses", "method": {"name": "r²SCAN without spin–orbit coupling or phonons, as the bare bands' conductivity masses, averaged over each edge's carriers at 300 K", "program": "The DFT code and BoltzTraP2 26.3.1", "known_error": "In our tests against HSE06 with spin–orbit coupling, r²SCAN's mean masses were 8% off for the electrons of 12 semiconductors and 13% off for the holes of nine, which were mostly too light."}, "notes": ["A carrier's mass is the harmonic mean over directions.", "The distance to the next band is the least at one k-point, among the states within 0.1 eV of the edge."], "structure": {"cell": {"a": 6.821, "b": 3.937, "c": 7.232, "beta": 108.24}, "sites": [["Na", "1a", 0, 0, 0], ["Na", "1e", 0.5, 0.5, 0], ["Mg", "1f", 0, 0.5, 0.5], ["Zr", "1g", 0.5, 0, 0.5], ["Se", "2m", 0.2441, 0, 0.7169], ["Se", "2n", 0.2649, 0.5, 0.2772]], "relaxed_in": "r²SCAN", "starting_structure": "a calculated one from the Alexandria database"}, "values": {"electron_mass_mₑ": 0.59, "electron_masses_by_direction_mₑ": {"along b": 0.25, "along [101]": 0.95, "at 3° from [10−1]": 11}, "electron_density_of_states_mass_mₑ": 1.1, "effective_density_of_conduction_states_at_300_K_per_cm3": 2.9e+19, "conduction_bottom_at": "Γ", "distance_to_the_next_conduction_band_eV": 1.15, "hole_mass_mₑ": 0.85, "hole_masses_by_direction_mₑ": {"along a": 0.52, "along b": 0.71, "normal to the ab plane": 5.0}, "hole_density_of_states_mass_mₑ": 2.1, "effective_density_of_valence_states_at_300_K_per_cm3": 7.6e+19, "valence_top_at": "Γ", "distance_to_the_next_valence_band_eV": 0.0}, "ground_state": {"method": "r²SCAN", "program": "dft", "energy_above_hull_meV_per_atom": 10, "magnetic_order": "none"}, "notes_on_the_results": {"notes": ["The remaining notes are on the crystal's structure and ground state.", "At its size, the gap in r²SCAN is typically 20 to 40% too narrow, by our tests, and can be under half the real one."]}, "run_times": {"this_property": ["r²SCAN single point with band energies (8 atoms, 54 k-points, bands at 88 k-points): 38 s on 4 vCPUs (Intel Xeon).", "r²SCAN single point with band energies, 4 runs (8 atoms, 54 k-points): from 7 s (bands at 257 k-points) to 23 s (bands at 291 k-points) on 16 vCPUs (Intel Xeon), summing to 57 s.", "BoltzTraP2, band interpolation and Boltzmann transport (8 atoms, 4 bands, 604 irreducible k-points): 7 s on 4 vCPUs (AMD EPYC).", "Together these used 18 vCPU-minutes."]}}